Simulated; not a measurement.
{"formula": "VO(H2PO4)2", "space_group": "P4/ncc", "property": "relaxed structure and formation energy", "method": {"name": "r²SCAN+U (U = 1 eV on V)", "program": "dft", "known_error": "On oxides and halides with a U in our tests, it missed measured formation enthalpies by 0.03 eV per atom and volumes by 1% on average. Its competing phases and elements may have used any of our builds. Put on one zero, their energies agreed within 0.13 meV per atom in nine of ten, but about one magnetic run in fifty ended in another state."}, "notes": ["The hull is built from a list of measured and predicted phases of these elements, in the same method. Most of those were relaxed by a learned potential and then loosely by DFT, which in a few left the potential's cell as it was.", "The energies of the metals with a U, and of O₂, F₂ and Cl₂, each have a shift that is fitted to measured formation enthalpies.", "The formation energy leaves out zero-point energy, which matters with so much hydrogen.", "A label such as O1 counts that element's sites, in the structure's order.", "The formation energy is relative to V's fitted energy, H₂ molecules, black P (measured enthalpies usually start from red P or else from white P, which lies higher) and O₂'s fitted energy.", "Our list of phases has no other structure of this formula, so none was compared.", "In our tests on six oxides and oxyhalides of Ti or V with one d electron, the gap in r²SCAN with a U was 0.1 to 0.7 eV too narrow in three, but about 0.8 too wide in the three whose measured gaps are only 0.1 to 0.2 eV.", "r²SCAN+U can choose the wrong magnetic order, or give one to a crystal that really has none.", "A U can give moments to a compound with one d electron that really has none, as it does the metal SrVO₃, and VO₂, whose ions really pair."], "caution": "Some of these results are doubtful; see the notes after them.", "values": {"formation_energy_eV_per_atom": -1.969, "energy_above_hull_meV_per_atom": 0, "band_gap_eV": 2.45, "gap_is_direct": false, "least_direct_gap_eV": 2.46, "density_g_per_cm3": 2.74, "volume_Å3_per_atom": 9.87, "magnetic_order": "antiferromagnetic", "kind_of_order_is_decided_in_this_method": false, "net_moment_μB_per_formula_unit": 0.0, "dimensions_of_bonding": 3, "is_polar": false, "nearest_neighbours_Å": {"H–O": 0.98, "P–O": 1.5, "V–O": 1.61}, "neighbours": {"V": "6 O (1 at 1.61, 4 at 1.98 and 1 at 2.31 Å) [VO₆ octahedron, uneven bonds, angles 80 to 100°]", "H": "1 O at 0.98 Å, facing 1 O at 1.94 Å (O–H···O 145°)", "P": "4 O (2 at 1.50 and 2 at 1.58 Å)", "O1": "2 V at 1.61 and 2.31 Å (180° apart)", "O2": "1 P at 1.50 Å and 1 V at 1.98 Å (P–O–V 136°)", "O3": "1 H at 0.98 Å and 1 P at 1.58 Å"}, "shortest_distances_of_other_pairs_Å": {"V–V": 3.92}, "lowest_mixture_of_other_formulas": [{"formula": "H3PO4", "space_group": "P2_1/c", "share_of_atoms": 0.5, "formation_energy_eV_per_atom": -1.684, "structure_is_from": "the Materials Project"}, {"formula": "V(PO4)(OH)", "space_group": "P-1", "share_of_atoms": 0.5, "formation_energy_eV_per_atom": -2.243, "structure_is_from": "OQMD"}], "energy_above_that_mixture_meV_per_atom": -6}, "measured": ["Measured at an unlisted temperature: a = 8.953 Å and c = 7.965 Å (Doklady Akademii Nauk SSSR 244, 1411, 1979; COD 1530296). The relaxed volume is 1.0% smaller. In the measured cell, the relaxed fractional coordinates put every atom but H within 0.05 Å of its measured place, and every H within 0.26 Å. A measured place of H is often rough, above all where it was found with X-rays, which hardly see H and put it too near the atom that it is bonded to.", "The calculation began from the structure of COD 4503875 (doi:10.1021/la7040086).", "Measured: volume 10.01 Å³/atom (293 K, diffraction).", "Measured: volume 9.98 Å³/atom (diffraction)."], "structure": {"origin_choice": 2, "cell": {"a": 8.981, "c": 7.835}, "sites": [["V", "4c", 0.25, 0.25, 0.1985], ["H", "16g", 0.078, 0.7125, 0.0554], ["P", "8f", 0.5402, 0.4598, 0.25], ["O", "4c", 0.25, 0.25, 0.4931], ["O", "16g", 0.0731, 0.1239, 0.7424], ["O", "16g", 0.1141, 0.6138, 0.0874]], "relaxed_in": "r²SCAN+U (U = 1 eV on V)", "before_relaxation": {"source": "a measured one from the Crystallography Open Database", "space_group": "P4/ncc", "origin_choice": 2, "cell": {"a": 8.963, "c": 7.977}, "sites": [["V", "4c", 0.25, 0.25, 0.1974], ["H", "16g", 0.0545, 0.6723, 0.0474], ["P", "8f", 0.5415, 0.4585, 0.25], ["O", "4c", 0.25, 0.25, 0.4997], ["O", "16g", 0.075, 0.1223, 0.7424], ["O", "16g", 0.1145, 0.6155, 0.0914]]}}, "notes_on_the_results": {"notes": ["DFT reaches this structure both by itself and after a learned potential has taken the relaxation's first steps. No distortion of lower symmetry was looked for, except any that an order of spins or orbitals brings, so the crystal may be unstable against one.", "The lowest orders that were compared lie within 1 meV per magnetic atom of each other, so in this method the crystal would order only below about 10 K, if at all, unless other pairs of spins couple more strongly.", "Through its 6 O, V shares corners with 2 V (V–O–V 180°) and 4 P. Through its 4 O, P shares corners with 2 V.", "The strongest bonds, judged by their lengths, form a three-dimensional network, which would be layers without the V–O bonds of 2.31 Å or more.", "The relaxed crystal is itself among the listed phases, one from the Materials Project, and the Materials Project or the COD lists a sample in its space group.", "The magnetic order is undecided, since the lowest states are too close to rank with confidence.", "Occupations of the d shells' natural orbitals, out of 1 for each spin, with U = 1 eV on V: V, majority 0.99, 0.36, 0.29 × 2, 0.22 and minority 0.31, 0.22 × 3, 0.06.", "The electrons with a U may settle in several states, and this is the lowest that a search found in this cell.", "The band gap is indirect, from M to X. The least direct gap lies at X."]}, "run_times": {"relaxation_and_ground_state": ["The learned potential PET-OMat, first guess at the structure, which DFT may not use (64 atoms): 18 s on 4 vCPUs (AMD EPYC).", "r²SCAN+U single point, 17 runs: from 8 s (64 atoms, 3×3×3 k-mesh, spin-polarised) to 55 s (64 atoms, 72 k-points, spin-polarised) on 16 vCPUs, summing to 5.3 min.", "r²SCAN+U search for the lowest filling of the orbitals, 3 runs (64 atoms, 4 k-points, spin-polarised, light settings): 81 s to 2.0 min each on 4 vCPUs (Intel Xeon), summing to 5.2 min.", "r²SCAN+U relaxation, 2 runs (64 atoms, 3×3×3 k-mesh, spin-polarised, 8 steps): 21 to 25 s each on 16 vCPUs (AMD EPYC).", "r²SCAN+U single point with band energies, 2 runs (64 atoms, 72 k-points, spin-polarised): 46 s (bands at 15 k-points) and 53 s (bands at 28 k-points) on 16 vCPUs (AMD EPYC).", "Together these used 2.4 vCPU-hours."]}}